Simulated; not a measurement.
{"formula": "Ru2HfAl", "space_group": "P4/mmm", "property": "Bader charges", "method": {"name": "r²SCAN, with Bader's analysis of the density", "program": "our DFT code", "known_error": "In our tests on over 100 crystals, our DFT code's and VASP's mean charges of an element differed by 0.01 e in the median, and by about 0.3 e at most, in perchlorates, where our DFT code's match a calculation with all the electrons."}, "notes": ["A Bader charge is not an oxidation state: in a salt it's usually smaller, and in an alloy it also counts how the atoms share the space.", "Our own script averages the atoms' charges, and gives any maximum of the density on a bond between two like atoms of a non-metal or metalloid to those atoms.", "Electrons between the atoms, as in an electride, count as an atom's unless the density has a maximum there.", "The values leave out spin–orbit coupling."], "structure": {"cell": {"a": 4.365, "c": 3.167}, "sites": [["Ru", "2e", 0, 0.5, 0.5], ["Hf", "1a", 0, 0, 0], ["Al", "1c", 0.5, 0.5, 0]], "relaxed_in": "r²SCAN", "starting_structure": "a calculated one from the Alexandria database"}, "values": {"mean_charges_e": {"Ru": -1.67, "Hf": 1.6, "Al": 1.73}, "mean_basin_volumes_Å3": {"Ru": 20.9, "Hf": 11.9, "Al": 6.7}}, "ground_state": {"method": "r²SCAN", "program": "our DFT code", "energy_above_hull_meV_per_atom": 4, "magnetic_order": "none"}, "run_times": {"this_property": ["Our DFT code, r²SCAN single point with Bader charges (4 atoms, 3,388 k-points): 20 s on 4 vCPUs (AMD EPYC)."]}}